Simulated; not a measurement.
{"formula": "Ni9O10", "space_group": "P-1", "property": "magnetic ordering temperature, exchange couplings and magnons", "method": {"name": "r²SCAN linear response, with a classical Monte Carlo", "program": "The DFT code and UppASD 6.0.2"}, "notes": ["These values belong to the calculated collinear order, which may well not be the real one, and another order would have others.", "The spins are turned slightly, with all the electrons free to relax, and the energy is mapped on E = −Σ J e·e over pairs of unit vectors, so a positive J favours parallel spins.", "The response leaves out the U with which the crystal was relaxed.", "The Curie–Weiss temperature is much rougher than an ordering temperature, and can have the wrong sign where couplings compete.", "A coupling's neighbours are the number of such pairs that an atom of its first site has, on average.", "An element's sites are numbered as they come in the structure.", "The remaining notes are on the crystal's structure and ground state.", "In our tests on oxides of divalent Mn or Ni, the gap in r²SCAN with a U was mostly too narrow, by up to 1.8 eV.", "r²SCAN+U can choose the wrong magnetic order, or give one to a crystal that really has none."], "caution": "Some of these results are doubtful; see the notes after them.", "values": {"curie_temperature_K": null, "mean_field_temperature_K": 465, "curie_weiss_temperature_K": -396, "model_keeps_the_order": true, "magnon_bandwidth_meV": 162, "mean_spins_with_what_they_induce_μB": {"Ni1": 1.86, "Ni2": 1.86, "Ni3": 1.84, "Ni4": 0.94, "Ni5": 1.86}, "chief_couplings": [{"pair": "Ni2–Ni3", "distance_Å": 2.87, "neighbours": 1, "spins": "opposed", "J_meV": 1.6}, {"pair": "Ni2–Ni3", "distance_Å": 4.13, "neighbours": 1, "spins": "opposed", "J_meV": -32.1}, {"pair": "Ni2–Ni3", "distance_Å": 4.15, "neighbours": 1, "spins": "opposed", "J_meV": -30.2}, {"pair": "Ni5–Ni5", "distance_Å": 2.87, "neighbours": 1, "spins": "parallel", "J_meV": 2.3}, {"pair": "Ni3–Ni4", "distance_Å": 2.87, "neighbours": 1, "spins": "parallel", "J_meV": -0.04}, {"pair": "Ni3–Ni5", "distance_Å": 2.9, "neighbours": 1, "spins": "opposed", "J_meV": 1.8}, {"pair": "Ni3–Ni5", "distance_Å": 4.13, "neighbours": 2, "spins": "opposed", "J_meV": -21.1}, {"pair": "Ni3–Ni5", "distance_Å": 4.16, "neighbours": 1, "spins": "opposed", "J_meV": -24.1}, {"pair": "Ni4–Ni5", "distance_Å": 2.9, "neighbours": 1, "spins": "opposed", "J_meV": 0.49}, {"pair": "Ni4–Ni5", "distance_Å": 4.24, "neighbours": 1, "spins": "opposed", "J_meV": -35.1}, {"pair": "Ni1–Ni2", "distance_Å": 2.91, "neighbours": 2, "spins": "opposed", "J_meV": 1.8}, {"pair": "Ni1–Ni5", "distance_Å": 4.1, "neighbours": 2, "spins": "opposed", "J_meV": -22.0}, {"pair": "Ni1–Ni5", "distance_Å": 4.12, "neighbours": 2, "spins": "opposed", "J_meV": -21.3}, {"pair": "Ni2–Ni4", "distance_Å": 4.14, "neighbours": 1, "spins": "opposed", "J_meV": -31.6}]}, "structure": {"cell": {"a": 5.077, "b": 5.84, "c": 6.623, "alpha": 102.74, "beta": 98.2, "gamma": 106.9}, "sites": [["Ni", "1a", 0, 0, 0], ["Ni", "2i", 0.198, 0.8933, 0.3921], ["Ni", "2i", 0.2026, 0.4041, 0.3937], ["Ni", "2i", 0.3902, 0.795, 0.7991], ["Ni", "2i", 0.4037, 0.3036, 0.8054], ["O", "2i", 0.1102, 0.9416, 0.7016], ["O", "2i", 0.1192, 0.4618, 0.6889], ["O", "2i", 0.3269, 0.8865, 0.1133], ["O", "2i", 0.3313, 0.3344, 0.1082], ["O", "2i", 0.4974, 0.246, 0.5055]], "relaxed_in": "r²SCAN+U (U = 2.4 eV on Ni)", "starting_structure": "a calculated one from the Materials Project"}, "ground_state": {"method": "r²SCAN+U", "program": "dft", "energy_above_hull_meV_per_atom": 42, "magnetic_order": "ferrimagnetic", "kind_of_order_is_decided_in_this_method": null}, "notes_on_the_results": {"notes": ["In this calculation it is an insulator, with a gap of 0.30 eV. That is judged on a k-mesh, between whose points so narrow a gap may close.", "All of one atom's couplings add up to: Ni1 +126, Ni2 +115, Ni3 +121, Ni4 +53.6, Ni5 +150 meV. In such a sum each counts as positive where it favours this order. The model fades them out between 7 and 14 Å, and each sum is of the faded ones, though the chief couplings are given whole. Couplings that aren't listed change these sums markedly. In the model, parallel spins lie 105 meV per spin above this order, with the structure held.", "This order isn't quite stable in the model, but cooling it in UppASD finds nothing that is lower by a thousandth of its energy.", "In a classical Monte Carlo (UppASD) it orders at 306 K, against 465 K in mean field. In one direction the order has next to no stiffness, so the Monte Carlo's figure depends much on the shape of the sample that was simulated, and isn't given as a value.", "The magnons are from linear spin-wave theory without anisotropy, and long waves travel at 55 km/s in the fastest direction. The long waves' speed in the slowest direction couldn't be settled.", "The response is on a k-mesh of 175 points, with a smearing of 0.05 eV.", "With the same couplings, quantum spins that all had one S would have mean-field and Curie–Weiss temperatures (S + 1)/S times as large as these classical ones. But the model's moments differ in size, and if the real spins do too, no such factor holds.", "For Cr, Mn, Fe and Ni, r²SCAN's couplings are usually too strong (judging by Alaei et al., arXiv:2504.15764). Classical spins order too low, which partly hides that in the temperature.", "The remaining notes are on the crystal's structure and ground state.", "Whether the kind of order is decided isn't given, since it didn't pass our checks."]}, "run_times": {"this_property": ["r²SCAN single point (19 atoms, 80 k-points, spin-polarised, light settings): 18 s on 16 vCPUs (AMD EPYC).", "r²SCAN single point with exchange couplings (19 atoms, 175 k-points, spin-polarised): 13 min on 16 vCPUs (Intel Xeon).", "UppASD, classical Heisenberg Monte Carlo temperature scan with the model's ground state and spin waves (9 spins and 2,578 couplings per cell, supercells of some thousands of spins): 5.3 min on 2 vCPUs (AMD EPYC).", "Together these used 3.6 vCPU-hours."]}}